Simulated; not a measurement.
{"molecule": "VH(vinyl)3", "what": "How hydridotrivinylvanadium ionises, takes up an electron and breaks into ions, in the gas", "formula": "C6H10V", "ligands": {"vinyl": "vinyl"}, "about": "Each species is calculated as one molecule in vacuum, in its lowest form found. Molecules are chosen to fill series, and some have never been made.", "note": "VH(vinyl)3 has 2 further V–C contacts at a bonding distance (2.23, 2.31 Å) and 2 further V–H contacts at a bonding distance (1.90, 2.03 Å).", "series": ["The ions of MH(vinyl)3, in the gas", "The ions of VHX3, in the gas", "The ions of VH₄₋ₙ(vinyl)ₙ, in the gas", "Ions by the loss of H from MH(vinyl)3, in the gas", "Ions by the loss of H from VHX3, in the gas", "Ions by the loss of vinyl from MH(vinyl)3, in the gas", "Ions by the loss of X from VHX3, in the gas"], "method": {"program": "PySCF 2.15.1, with density fitting. Our own code converges most of its orbitals, by direct minimisation, moves the atoms, and does some of its sums in a faster order.", "structures": "Relaxed in ωB97X-D3(BJ) and def2-TZVP (def2-SVP on C and H past 12 atoms), with core potentials beyond Kr, and with diffuse s and p functions for an anion. Differences of its forces gave the harmonic vibrations. Hirshfeld's charges and spins rest on spherical, spin-restricted Hartree–Fock atoms in their ground configurations, with fractional fillings.", "search": "A neutral's shapes, conformers and spins were searched with the learned potential OrbMol-v2, and then with DFT. Each ion was relaxed in its likely spins, first in def2-SVP, from the neutral's structure, from forms that the potential proposed and, with up to 8 atoms, from stretched and bent ones. It's the lowest form that any start reached, even if its bonds changed. Other isomers weren't searched for, and may lie lower.", "energies": "Differences of single points on those structures, with all electrons and scalar relativity (X2C), in x2c-TZVPPall with diffuse s, p and d functions (on H, x2c-TZVPall with a diffuse s). Each electronic state is the lowest found in ωB97X-D3(BJ), and the other methods start from it. Open shells are unrestricted, and so is a singlet where that was found to lower it. The main method is ωB97M-V, whose VV10 term is added after convergence, and B2GP-PLYP is a double hybrid. Each species has the spin that is lowest in ωB97M-V, unless all three other functionals put another lower. PBE0, and r²SCAN more so, tend to spread a hole or an extra electron too widely, which makes such ions too stable. An anion counts only if it holds its electron, in ωB97M-V and at its own structure, since the energy of one that doesn't depends on the basis.", "CCSD(T)": "On BHandHLYP's determinant of the same state, in x2c-QZVPPall with diffuse s to f functions (on H, x2c-TZVPPall with diffuse s and p). The empty orbitals are cut to the natural ones with fillings over about 10⁻⁴, and MP2 adds the rest. The valence is correlated, with the outer core of groups 1 to 12 and the filled d shell of groups 13 and 14. It isn't extrapolated to a complete basis.", "shared_terms": "Every method's value includes the same spin–orbit shift, from two-component X2C with Boettger's screening, in a split-valence basis, with 30% exact and 70% non-collinear Slater exchange, whose spin part is scaled where a transition metal's spin would otherwise change. In tests that scaling itself lowered a state by up to 0.14 eV (2% of an ionisation energy), and which states had it isn't recorded. The shift can also miss much of a degenerate level's lowering, which matters most in small radicals of heavy metals. Adiabatic values and thresholds are for 0 K, with the same unscaled zero-point energies. Vertical ones have none. An affinity is positive where the anion lies below the neutral.", "neutrals_whose_search_was_refined_in_PBE0-D3(BJ)_in_dft": ["VH(vinyl)3", "V(vinyl)3", "C2H3"]}, "checks_against_measurements": ["On 24 measured vertical ionisation energies of transition metals' compounds (d⁰ and d¹⁰ halides and oxides, metallocenes and two carbonyls), ωB97M-V is off by a mean of 0.22 eV (2.3%), which passes the limit of 5% that was set beforehand, as do its trends. It had no case like this one, so this counts as unchecked.", "On 23 measured adiabatic ionisation energies of transition metals' compounds (small oxides, carbonyls, Cp compounds and three monofluorides), ωB97M-V is off by a mean of 0.22 eV (2.9%), which passes the limit of 5% that was set beforehand, as do its trends. It had no case like this one, so this counts as unchecked.", "On 36 measured adiabatic electron affinities of transition metals' compounds (mostly oxides and carbonyls, with only two halides), ωB97M-V is off by a mean of 0.20 eV (9.8%), which passes the limit of 12% that was set beforehand, as do its trends. It had no case like this one, so this counts as unchecked.", "On 14 measured vertical detachment energies (two thirds of them of metal halides' closed-shell anions), ωB97M-V is off by a mean of 0.13 eV (2.7%), but that is too few to judge. It gave no value for 1 more. Its mean signed error is -2.0%, and its largest is 0.22 eV. Its differences between related molecules are 17% off, and 5 of the 5 that are clearly not zero have the right sign. The other methods' mean errors are PBE0-D3(BJ) 11.1% on 14, r²SCAN-D4 15.0% on 14, B2GP-PLYP-D3(BJ) 5.4% on 14, CCSD(T) 1.2% on 14.", "On 16 measured thresholds of dissociative ionisation (of halomethanes, three hydrides and three carbonyls), ωB97M-V is off by a mean of 0.25 eV (2.1%), which passes the limit of 3% that was set beforehand, as do its trends. It had no case like this one, so this counts as unchecked.", "Vertical affinities and the other thresholds have no check of their own."], "check_of_the_search": "120 of these molecules, of up to 25 atoms, were drawn at random and calculated again from other starts, with twice the search. Of 63 main-group ones, 59 kept their ionisation energies and adiabatic affinity within 0.05 eV (about 0.5% of an ionisation energy), and in 1 a value changed by over 0.2 eV or only one search found the ion. Of 57 with a transition metal, 54 kept their ionisation energies and adiabatic affinity within 0.05 eV (about 0.5% of an ionisation energy), and in none a value changed by over 0.2 eV or only one search found the ion.", "check_in_a_second_code": "Psi4 1.11 repeated ωB97M-V's single points for 56 small molecules drawn at random, from its own first guess and with no search for the electronic state. Of 99 adiabatic ionisation energies and affinities, 88 agree within 0.02 eV (about 0.2% of an ionisation energy, or 1% of an affinity), and 9 differ by over 0.1 eV. In 8 of those Psi4's total energies are the higher, as they would be if it stopped in a higher state. The median difference is 0.3 meV. ", "doubts": ["Some of these results are doubtful; see the notes after them."], "ionisation": {"vertical_ionisation_energy": {"eV": {"ωB97M-V": 7.16, "PBE0-D3(BJ)": 7.06, "r²SCAN-D4": 6.8, "B2GP-PLYP-D3(BJ)": 6.53, "CCSD(T)": 6.87}, "agreement": "They agree on its sign, and span 0.63 eV (9% of ωB97M-V's).", "of_which_eV": {"spin–orbit": 0.0}}, "adiabatic_ionisation_energy": {"the_ion_is": "rearranged", "eV": {"ωB97M-V": 4.1, "PBE0-D3(BJ)": 3.93, "r²SCAN-D4": 4.26, "B2GP-PLYP-D3(BJ)": 4.3, "CCSD(T)": 4.4}, "agreement": "They agree on its sign, and span 0.47 eV (11% of ωB97M-V's).", "of_which_eV": {"zero-point": 0.25, "spin–orbit": 0.0}}, "the_ion's_relaxation_from_the_neutral's_structure_in_ωB97M-V_eV": -3.31, "the_orbital_that_is_emptied_in_ωB97M-V": {"percent_on": {"V 3d": 84, "C 2p": 14}, "rms_radius_Å": 1.4, "without_that_electron_it_is_a": "singlet"}, "notes": ["VH(vinyl)3⁺ has 1 new V–C contact at a bonding distance (2.37 Å), 1 new C–H contact at a bonding distance (1.15 Å) and 1 new C–C contact at a bonding distance (1.40 Å).", "A spectrum is unlikely to show the adiabatic value, since that form is so unlike the neutral, and a barrier may lie between them.", "In the search's def2-SVP, the lowest form with the neutral's bonds is a singlet 3.3 eV higher, which may not be a minimum."]}, "attachment": {"vertical_electron_affinity": {"eV": {"ωB97M-V": 0.71, "PBE0-D3(BJ)": 0.65, "r²SCAN-D4": 0.56, "B2GP-PLYP-D3(BJ)": 0.36, "CCSD(T)": 0.54}, "agreement": "They agree on its sign, and span 0.35 eV (49% of ωB97M-V's).", "of_which_eV": {"spin–orbit": 0.0}}, "adiabatic_electron_affinity": {"the_ion_is": "rearranged", "eV": {"ωB97M-V": 2.13, "PBE0-D3(BJ)": 1.98, "r²SCAN-D4": 1.77, "B2GP-PLYP-D3(BJ)": 1.78, "CCSD(T)": 1.84}, "agreement": "They agree on its sign, and span 0.36 eV (17% of ωB97M-V's).", "of_which_eV": {"zero-point": 0.1, "spin–orbit": 0.0}}, "anion's_vertical_detachment_energy": {"the_ion_is": "rearranged", "eV": {"ωB97M-V": 2.64, "PBE0-D3(BJ)": 2.46, "r²SCAN-D4": 2.27, "B2GP-PLYP-D3(BJ)": 2.32, "CCSD(T)": 2.41}, "agreement": "They agree on its sign, and span 0.37 eV (14% of ωB97M-V's).", "of_which_eV": {"spin–orbit": 0.0}}, "the_ion's_relaxation_from_the_neutral's_structure_in_ωB97M-V_eV": -1.33, "the_extra_electron's_orbital_in_the_relaxed_anion_in_ωB97M-V": {"percent_on": {"V 3d": 92, "C 2p": 6}, "rms_radius_Å": 1.2, "without_that_electron_it_is_a": "doublet"}, "notes": ["VH(vinyl)3⁻ has 2 stretched or broken V–H bonds (3.18 Å).", "A spectrum is unlikely to show the adiabatic value, since that form is so unlike the neutral, and a barrier may lie between them."]}, "breaking": {"a_threshold_is": "The least energy that an electron has to bring, for two parts at rest in their lowest forms. An ion can appear later than that, since no barrier or rate of breaking is calculated, and attachment happens only at the molecule's resonances, which aren't calculated either. A negative threshold means that the step gives out energy. To break a bond into neutrals or an ion pair, an electron usually has to excite the molecule first, which can take several eV more than the energy given. Only the breaks that are listed were calculated, and another, such as one within a ligand or the loss of H2 or HX, may need less.", "breaks": [{"parts": [{"species": "V(vinyl)3", "name": "trivinylvanadium", "spins": {"V(vinyl)3": "triplet", "V(vinyl)3⁺": "doublet", "V(vinyl)3⁻": "quartet"}, "in_ωB97M-V_eV": {"adiabatic ionisation energy, to V(vinyl)3⁺ (rearranged)": 6.62, "adiabatic electron affinity, to V(vinyl)3⁻ (rearranged)": 1.22}, "notes": ["V(vinyl)3 has 2 further V–C contacts at a bonding distance (2.29, 2.31 Å) and 2 further V–H contacts at a bonding distance (2.00, 2.02 Å).", "V(vinyl)3⁺ has 1 new V–C contact at a bonding distance (2.23 Å) and 1 new V–H contact at a bonding distance (1.95 Å).", "In the search's def2-SVP, the lowest form with the neutral's bonds is a quartet 1.4 eV higher, which may not be a minimum.", "V(vinyl)3⁻ has 2 stretched or broken V–H bonds (3.18 Å)."]}, {"species": "H", "name": "hydrogen atom", "spins": {"H": "doublet", "H⁺": "singlet", "H⁻": "singlet"}, "in_ωB97M-V_eV": {"adiabatic ionisation energy": 13.45, "adiabatic electron affinity": 0.76}}], "thresholds": [{"bond dissociation energy at 0 K": "VH(vinyl)3 → V(vinyl)3 + H", "eV": {"ωB97M-V": 1.85, "PBE0-D3(BJ)": 1.85, "r²SCAN-D4": 2.1, "B2GP-PLYP-D3(BJ)": 2.08, "CCSD(T)": 2.11}, "agreement": "They agree on its sign, and span 0.26 eV (14% of ωB97M-V's).", "of_which_eV": {"zero-point": -0.21, "spin–orbit": 0.0}}, {"dissociative ionisation": "e⁻ + VH(vinyl)3 → V(vinyl)3⁺ (rearranged) + H + 2 e⁻", "eV": {"ωB97M-V": 8.48, "PBE0-D3(BJ)": 8.34, "r²SCAN-D4": 8.39, "B2GP-PLYP-D3(BJ)": 8.25, "CCSD(T)": 8.44}, "agreement": "They agree on its sign, and span 0.23 eV (3% of ωB97M-V's).", "of_which_eV": {"zero-point": -0.18, "spin–orbit": 0.0}, "dissociation_energy_of_VH(vinyl)3⁺_into_these_in_ωB97M-V_eV": 4.38}, {"dissociative ionisation": "e⁻ + VH(vinyl)3 → V(vinyl)3 + H⁺ + 2 e⁻", "eV": {"ωB97M-V": 15.3, "PBE0-D3(BJ)": 15.49, "r²SCAN-D4": 15.71, "B2GP-PLYP-D3(BJ)": 15.65, "CCSD(T)": 15.71}, "agreement": "They agree on its sign, and span 0.41 eV (3% of ωB97M-V's).", "of_which_eV": {"zero-point": -0.21, "spin–orbit": 0.0}, "dissociation_energy_of_VH(vinyl)3⁺_into_these_in_ωB97M-V_eV": 11.2}, {"dissociative attachment": "e⁻ + VH(vinyl)3 → V(vinyl)3⁻ (rearranged) + H", "eV": {"ωB97M-V": 0.64, "PBE0-D3(BJ)": 0.67, "r²SCAN-D4": 1.05, "B2GP-PLYP-D3(BJ)": 0.95, "CCSD(T)": 1.03}, "agreement": "They agree on its sign, and span 0.41 eV (64% of ωB97M-V's).", "of_which_eV": {"zero-point": -0.28, "spin–orbit": 0.0}, "dissociation_energy_of_VH(vinyl)3⁻_into_these_in_ωB97M-V_eV": 2.76}, {"dissociative attachment": "e⁻ + VH(vinyl)3 → V(vinyl)3 + H⁻", "eV": {"ωB97M-V": 1.09, "PBE0-D3(BJ)": 1.27, "r²SCAN-D4": 1.42, "B2GP-PLYP-D3(BJ)": 1.57, "CCSD(T)": 1.39}, "agreement": "They agree on its sign, and span 0.48 eV (44% of ωB97M-V's).", "of_which_eV": {"zero-point": -0.21, "spin–orbit": 0.0}, "dissociation_energy_of_VH(vinyl)3⁻_into_these_in_ωB97M-V_eV": 3.22}, {"ion pair": "e⁻ + VH(vinyl)3 → V(vinyl)3⁺ (rearranged) + H⁻ + e⁻", "eV": {"ωB97M-V": 7.71, "PBE0-D3(BJ)": 7.76, "r²SCAN-D4": 7.72, "B2GP-PLYP-D3(BJ)": 7.75, "CCSD(T)": 7.72}, "agreement": "They agree on its sign, and span 0.05 eV (1% of ωB97M-V's).", "of_which_eV": {"zero-point": -0.18, "spin–orbit": 0.0}}]}, {"parts": [{"species": "VH(vinyl)2", "name": "hydridodivinylvanadium", "spins": {"VH(vinyl)2": "triplet", "VH(vinyl)2⁺": "quartet", "VH(vinyl)2⁻": "quartet"}, "in_ωB97M-V_eV": {"adiabatic ionisation energy, to VH(vinyl)2⁺ (rearranged)": 5.67, "adiabatic electron affinity, to VH(vinyl)2⁻ (rearranged)": 1.12}, "notes": ["VH(vinyl)2 has 2 further V–C contacts at a bonding distance (2.29 Å) and 2 further V–H contacts at a bonding distance (2.00 Å).", "VH(vinyl)2⁺ has 2 stretched or broken V–H bonds (2.77, 2.84 Å) and 1 new C–C contact at a bonding distance (1.48 Å).", "In the search's def2-SVP, the lowest form with the neutral's bonds is a doublet 1.8 eV higher, which may not be a minimum.", "VH(vinyl)2⁻ has 2 stretched or broken V–H bonds (3.17, 3.18 Å)."]}, {"species": "C2H3", "name": "vinyl radical", "spins": {"C2H3": "doublet", "C2H3⁺": "singlet", "C2H3⁻": "singlet"}, "in_ωB97M-V_eV": {"adiabatic ionisation energy": 8.45, "adiabatic electron affinity": 0.7}}], "thresholds": [{"bond dissociation energy at 0 K": "VH(vinyl)3 → VH(vinyl)2 + C2H3", "eV": {"ωB97M-V": 2.04, "PBE0-D3(BJ)": 2.1, "r²SCAN-D4": 2.24, "B2GP-PLYP-D3(BJ)": 2.37, "CCSD(T)": 2.38}, "agreement": "They agree on its sign, and span 0.34 eV (17% of ωB97M-V's).", "of_which_eV": {"zero-point": -0.17, "spin–orbit": 0.0}}, {"dissociative ionisation": "e⁻ + VH(vinyl)3 → VH(vinyl)2⁺ (rearranged) + C2H3 + 2 e⁻", "eV": {"ωB97M-V": 7.71, "PBE0-D3(BJ)": 7.72, "r²SCAN-D4": 8.14, "B2GP-PLYP-D3(BJ)": 8.08, "CCSD(T)": 8.37}, "agreement": "They agree on its sign, and span 0.66 eV (9% of ωB97M-V's).", "of_which_eV": {"zero-point": -0.02, "spin–orbit": 0.0}, "dissociation_energy_of_VH(vinyl)3⁺_into_these_in_ωB97M-V_eV": 3.61}, {"dissociative ionisation": "e⁻ + VH(vinyl)3 → VH(vinyl)2 + C2H3⁺ + 2 e⁻", "eV": {"ωB97M-V": 10.49, "PBE0-D3(BJ)": 10.8, "r²SCAN-D4": 11.0, "B2GP-PLYP-D3(BJ)": 10.94, "CCSD(T)": 11.01}, "agreement": "They agree on its sign, and span 0.52 eV (5% of ωB97M-V's).", "of_which_eV": {"zero-point": -0.22, "spin–orbit": 0.0}, "dissociation_energy_of_VH(vinyl)3⁺_into_these_in_ωB97M-V_eV": 6.39}, {"dissociative attachment": "e⁻ + VH(vinyl)3 → VH(vinyl)2⁻ (rearranged) + C2H3", "eV": {"ωB97M-V": 0.92, "PBE0-D3(BJ)": 1.03, "r²SCAN-D4": 1.3, "B2GP-PLYP-D3(BJ)": 1.35, "CCSD(T)": 1.43}, "agreement": "They agree on its sign, and span 0.51 eV (55% of ωB97M-V's).", "of_which_eV": {"zero-point": -0.25, "spin–orbit": 0.0}, "dissociation_energy_of_VH(vinyl)3⁻_into_these_in_ωB97M-V_eV": 3.05}, {"dissociative attachment": "e⁻ + VH(vinyl)3 → VH(vinyl)2 + C2H3⁻", "eV": {"ωB97M-V": 1.34, "PBE0-D3(BJ)": 1.58, "r²SCAN-D4": 1.78, "B2GP-PLYP-D3(BJ)": 1.76, "CCSD(T)": 1.72}, "agreement": "They agree on its sign, and span 0.44 eV (33% of ωB97M-V's).", "of_which_eV": {"zero-point": -0.19, "spin–orbit": 0.0}, "dissociation_energy_of_VH(vinyl)3⁻_into_these_in_ωB97M-V_eV": 3.47}, {"ion pair": "e⁻ + VH(vinyl)3 → VH(vinyl)2⁺ (rearranged) + C2H3⁻ + e⁻", "eV": {"ωB97M-V": 7.01, "PBE0-D3(BJ)": 7.2, "r²SCAN-D4": 7.68, "B2GP-PLYP-D3(BJ)": 7.48, "CCSD(T)": 7.7}, "agreement": "They agree on its sign, and span 0.69 eV (10% of ωB97M-V's).", "of_which_eV": {"zero-point": -0.04, "spin–orbit": 0.0}}]}], "notes": ["In ωB97M-V the lowest dissociative ionisation here is e⁻ + VH(vinyl)3 → VH(vinyl)2⁺ (rearranged) + C2H3 + 2 e⁻, at 7.71 eV. It's the lowest in the other methods too.", "Of the thresholds given, the lowest whose ion keeps its own bonds is e⁻ + VH(vinyl)3 → VH(vinyl)2 + C2H3⁺ + 2 e⁻, at 10.49 eV.", "In ωB97M-V the lowest dissociative attachment here is e⁻ + VH(vinyl)3 → V(vinyl)3⁻ (rearranged) + H, at 0.64 eV. It's the lowest in the other methods too.", "Of the thresholds given, the lowest whose ion keeps its own bonds is e⁻ + VH(vinyl)3 → V(vinyl)3 + H⁻, at 1.09 eV."]}, "structures": [{"species": "VH(vinyl)3", "spin": "doublet", "⟨S²⟩_in_ωB97M-V": 0.77, "in_ωB97X-D3(BJ)": {"parts": [{"part": "V", "count": 1, "Hirshfeld_charge_e": 0.28, "Hirshfeld_spin": 0.95}, {"part": "H", "count": 1, "distances_Å": {"V–H": 1.624}, "Hirshfeld_charge_e": -0.11, "Hirshfeld_spin": -0.01}, {"part": "vinyl", "count": 2, "distances_Å": {"V–C": 1.972}, "Hirshfeld_charge_e": 0.0, "Hirshfeld_spin": 0.0}, {"part": "vinyl", "count": 1, "distances_Å": {"V–C": 2.005}, "Hirshfeld_charge_e": -0.18, "Hirshfeld_spin": 0.06}], "angles_degrees": {"C–V–C": [110, 113, 127], "C–V–H": [83, 99, 120]}, "zero_point_energy_eV": 3.56, "atoms_Å": "V 0.000 0.000 0.000; H -1.520 -0.537 -0.192; C 0.716 -2.056 -0.479; C 1.477 -1.276 0.281; H -0.279 -1.658 -0.881; H 0.840 -3.097 -0.798; H 2.427 -1.547 0.745; C 0.331 1.756 1.460; C -0.850 1.150 1.358; H 1.209 1.380 0.863; H 0.618 2.628 2.059; H -1.762 1.444 1.878; C 1.106 0.669 -2.736; C 0.214 0.926 -1.766; H 1.140 1.245 -3.671; H 1.851 -0.131 -2.642; H -0.497 1.754 -1.935"}}, {"species": "VH(vinyl)3⁺", "spin": "triplet", "⟨S²⟩_in_ωB97M-V": 2.05, "spins_relaxed": ["singlet", "triplet"], "starts_relaxed": {"by the learned potential": 44, "by DFT": 5}, "in_ωB97X-D3(BJ)": {"parts": [{"part": "V", "count": 1, "Hirshfeld_charge_e": 0.45, "Hirshfeld_spin": 1.92}, {"part": "H", "count": 1, "distances_Å": {"V–H": 1.979}, "Hirshfeld_charge_e": 0.07, "Hirshfeld_spin": 0.01}, {"part": "vinyl", "count": 1, "distances_Å": {"V–C": 1.933}, "Hirshfeld_charge_e": 0.14, "Hirshfeld_spin": 0.03}, {"part": "vinyl", "count": 1, "distances_Å": {"V–C": 2.147}, "Hirshfeld_charge_e": 0.18, "Hirshfeld_spin": 0.0}, {"part": "vinyl", "count": 1, "distances_Å": {"V–C": 2.222}, "Hirshfeld_charge_e": 0.15, "Hirshfeld_spin": 0.04}], "angles_degrees": {"C–V–C": [37, 106], "C–V–H": [66, 96, 124]}, "zero_point_energy_eV": 3.811, "atoms_Å": "V 0.000 0.000 0.000; H -0.994 -1.234 -1.185; C 1.476 1.400 -0.942; C 1.887 0.376 -0.184; H 0.376 1.572 -1.159; H 2.059 2.171 -1.460; H 2.928 0.157 0.069; C -1.141 -2.041 -0.378; C -0.119 -2.018 0.722; H -1.051 -2.945 -0.994; H -2.184 -1.927 -0.044; H 0.691 -2.750 0.672; C -1.018 -0.042 1.855; C -0.220 -1.206 1.853; H -0.932 0.672 2.678; H -2.011 -0.061 1.371; H 0.578 -1.296 2.598"}}, {"species": "VH(vinyl)3⁻", "spin": "triplet", "⟨S²⟩_in_ωB97M-V": 2.03, "spins_relaxed": ["singlet", "triplet"], "starts_relaxed": {"by the learned potential": 44, "by DFT": 4}, "in_ωB97X-D3(BJ)": {"parts": [{"part": "V", "count": 1, "Hirshfeld_charge_e": 0.27, "Hirshfeld_spin": 1.87}, {"part": "H", "count": 1, "distances_Å": {"V–H": 1.727}, "Hirshfeld_charge_e": -0.22, "Hirshfeld_spin": 0.0}, {"part": "vinyl", "count": 3, "distances_Å": {"V–C": 2.086}, "Hirshfeld_charge_e": -0.35, "Hirshfeld_spin": 0.04}], "angles_degrees": {"C–V–C": [110], "C–V–H": [109]}, "zero_point_energy_eV": 3.465, "atoms_Å": "V 0.000 0.000 0.000; H -1.598 -0.398 0.522; C 2.003 -2.247 -0.479; C 1.278 -1.588 0.446; H 1.965 -1.964 -1.542; H 2.671 -3.095 -0.245; H 1.400 -1.961 1.483; C 1.735 1.776 1.769; C 0.632 1.721 0.995; H 2.380 0.895 1.906; H 2.065 2.684 2.302; H 0.065 2.671 0.929; C 0.368 1.493 -2.632; C -0.021 0.337 -2.059; H 0.738 2.335 -2.027; H 0.349 1.674 -3.721; H -0.369 -0.439 -2.770"}}], "notes_on_the_results": {"doubts": ["ωB97M-V is 0.70 eV from CCSD(T) for e⁻ + VH(vinyl)3 → VH(vinyl)2⁺ (rearranged) + C2H3⁻ + e⁻ (and over 0.35 eV for 6 more thresholds), so the main value is unsure.", "CCSD(T) is unsure, since its triples move it by 1.02 eV for e⁻ + VH(vinyl)3 → VH(vinyl)2⁺ (rearranged) + C2H3 + 2 e⁻ (and over 0.6 eV for 3 more thresholds)."]}, "run_times": ["ωB97X-D3(BJ) relaxations of a neutral species, with its vibrations, and its single points in four functionals and with spin–orbit coupling, and its ions at that structure, its Hartree–Fock orbitals and its dipole in small fields, in PySCF, 2 runs (16 to 17 atoms): 1,496 to 1,729 s each on 8 vCPUs (AMD EPYC).", "CCSD(T) in a quadruple-zeta basis, in PySCF, 7 runs (16 to 17 atoms): 789 to 9,069 s each on 32 vCPUs (AMD EPYC, Intel Xeon).", "search over the ions' shapes, conformers and spins, with the learned potential OrbMol-v2, 4 runs (5 to 17 atoms): 47 to 213 s each on 4 vCPUs (AMD EPYC).", "ωB97X-D3(BJ) relaxations of a cation, with its vibrations, and its single points in four functionals and with spin–orbit coupling, in PySCF, 2 runs (16 to 17 atoms): 1,025 to 1,534 s each on 8 vCPUs (AMD EPYC, Intel Xeon).", "ωB97X-D3(BJ) relaxations of an anion, with its vibrations, and its single points in four functionals and with spin–orbit coupling, in PySCF, 2 runs (16 to 17 atoms): 1,504 to 1,995 s each on 8 vCPUs (AMD EPYC).", "CCSD(T) in a quadruple-zeta basis, in PySCF, 11 runs (12 to 16 atoms): 822 to 9,781 s each on 16 vCPUs (AMD EPYC, Intel Xeon).", "CCSD(T) in a quadruple-zeta basis, in PySCF, with no result as it ran out of memory: 2,968 s on 16 vCPUs (AMD EPYC).", "ωB97X-D3(BJ) relaxations of a neutral species, with its vibrations, and its single points in four functionals and with spin–orbit coupling, and its ions at that structure, its Hartree–Fock orbitals and its dipole in small fields, in PySCF, 3 runs (1 to 12 atoms): 6 to 2,394 s each on 4 vCPUs (AMD EPYC).", "CCSD(T) in a quadruple-zeta basis, in PySCF, 6 runs (1 to 5 atoms): 4 to 20 s each on 4 vCPUs (AMD EPYC).", "ωB97X-D3(BJ) relaxations of a cation, with its vibrations, and its single points in four functionals and with spin–orbit coupling, in PySCF, 3 runs (1 to 12 atoms): 4 to 1,419 s each on 4 vCPUs (AMD EPYC).", "ωB97X-D3(BJ) relaxations of an anion, with its vibrations, and its single points in four functionals and with spin–orbit coupling, in PySCF, 3 runs (1 to 12 atoms): 4 to 2,813 s each on 4 vCPUs (AMD EPYC).", "search over shapes, conformers and spins, with the learned potential OrbMol-v2 (12 atoms): 75 s on 4 vCPUs (AMD EPYC)."]}